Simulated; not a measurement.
{"material": "amorphous Dy₀.₇Ge₀.₃O₁.₆₅ on 4H-SiC", "family": "amorphous insulators on GaN and silicon carbide", "design": {"channel": "4H-SiC", "host": "Dy", "guest": "Ge", "share": 0.3, "nitrogen": 0}, "what": "one cell of amorphous Dy₀.₇Ge₀.₃O₁.₆₅", "formula": "Dy28Ge12O66", "method": "Quenched from the melt with the learned potential PET-MAD, which also gave the vibrations, and relaxed with its cell in r²SCAN (our DFT code). The gap with vibrations is from one snapshot, so its difference from the gap at rest is noisy. A gap is at Γ. It passes over one filled level for every 20 anions, and up to as many empty ones that are spread over fewer than ten atoms. The optical permittivity is from r²SCAN in VASP.", "check_against_measurements": {"summary": "Barriers for holes were compared with 18 photoemission values from three groups, mostly of simple oxides on GaN. A change of insulator within one group's values was 0.63 eV off, against 1.03 eV for predicting no change, but among the metal oxides alone it was hardly better than predicting no change. Barriers for electrons failed the same check (1.6 eV off, no better than no change), and oxynitrides, the interface's own dipole and the other properties are unchecked.", "properties": {"barrier for holes": {"bar": "missed, with an error in a change of 0.63 eV, where 0.5 was allowed and predicting no change gives 1.03", "least_change_taken_as_resolved": "0.65 eV"}}, "failed": {"barrier for electrons": "an error in a change of 1.63 eV, against a bar of 0.50 and 1.60 for predicting no change"}}, "known_limit": "Against 12 measured cases on GaN and SiC, ten of this method's conduction edges were within about 0.8 eV, as often high as low. MgO's was about 3 eV too low, and that of an oxide of Al and Ti 1.5 eV too high. So a change in the barrier for electrons between insulators was no better than predicting none. Where our DFT code holds a lanthanide's 4f shell in the core, it uses pslibrary's PAW files with an added f projector. That projector was set by agreement with VASP, so a repeat in VASP isn't wholly independent.", "caveats": ["The learned potential treated Dy as Y. DFT has Dy with its 4f shell in the core, so the edges leave out any 4f levels.", "By our own rule, a cell is partly crystallised if its cations' strongest Bragg peak is over half a perfect crystal's. Glassy ones have 0.15 to 0.4 of it, and some lie between.", "The hybrid's gaps of these glasses can miss those of real films by about 2 eV either way. Silica's is 9.9 eV against a measured 8.9 (Afanas'ev and Stesmans, 2000), and MgO's barriers on GaN are 2.3 eV for holes and 0.1 for electrons, against a measured 1.2 and 2.8 (Supardan and colleagues, 2019)."], "quench_ps": 14.4, "partly_crystallised": false, "density_g_cm3": 6.953, "optical_permittivity_zz": 3.461, "gap_ev": {"r2scan": 3.991, "hse06": 5.043, "dielectric_dependent_pbe0": 6.152, "dielectric_dependent_pbe0_with_vibrations": 5.911}, "cations": {"Dy": {"anions_around": 6.607, "median_bond_angstrom": 2.308}, "Ge": {"anions_around": 4.25, "median_bond_angstrom": 1.776}}, "largest_force_left_ev_angstrom": 0.045, "structure_from_learned_potential": {"lattice_angstrom": [[11.624, 0.0, 0.0], [0.0, 11.624, 0.0], [0.0, 0.0, 11.624]], "sites_fractional": [["Ge", 0.0872, 0.3311, 0.7317], ["Dy", 0.3506, 0.2727, 0.9064], ["Dy", 0.1517, 0.0017, 0.997], ["Ge", 0.2956, 0.4624, 0.1673], ["O", 0.1527, 0.519, 0.1138], ["Ge", 0.4169, 0.3602, 0.6586], ["Ge", 0.6302, 0.1446, 0.954], ["Dy", 0.2069, 0.3848, 0.4264], ["O", 0.311, 0.2115, 0.4321], ["O", 0.7724, 0.1422, 0.9161], ["O", 0.8893, 0.5142, 0.1604], ["Ge", 0.4346, 0.1147, 0.4194], ["O", 0.3801, 0.3826, 0.0602], ["Ge", 0.7262, 0.875, 0.2413], ["O", 0.9809, 0.39, 0.9891], ["O", 0.0491, 0.8231, 0.5428], ["O", 0.3961, 0.0546, 0.2838], ["O", 0.6106, 0.5611, 0.4162], ["O", 0.0997, 0.1654, 0.0897], ["Dy", 0.704, 0.2073, 0.241], ["O", 0.7353, 0.459, 0.9739], ["Dy", 0.9752, 0.5273, 0.5276], ["O", 0.7308, 0.0677, 0.6792], ["O", 0.8045, 0.1956, 0.404], ["O", 0.6338, 0.8868, 0.1213], ["Ge", 0.4063, 0.964, 0.8707], ["Dy", 0.7368, 0.5522, 0.2724], ["Dy", 0.9282, 0.0692, 0.7312], ["O", 0.4445, 0.9799, 0.7278], ["Dy", 0.0256, 0.3525, 0.1918], ["Dy", 0.9883, 0.8857, 0.3731], ["O", 0.1323, 0.0118, 0.3647], ["O", 0.3629, 0.6004, 0.1364], ["O", 0.627, 0.8266, 0.6103], ["O", 0.1862, 0.3449, 0.8514], ["O", 0.5874, 0.1455, 0.0975], ["Dy", 0.3041, 0.6344, 0.5606], ["O", 0.8667, 0.248, 0.1546], ["O", 0.7019, 0.0131, 0.2982], ["Dy", 0.4471, 0.8727, 0.5746], ["Dy", 0.4659, 0.9838, 0.1269], ["O", 0.2574, 0.8975, 0.8605], ["O", 0.1565, 0.545, 0.5207], ["O", 0.5512, 0.3194, 0.6016], ["Dy", 0.2827, 0.7502, 0.0487], ["Dy", 0.2099, 0.1402, 0.2449], ["O", 0.6353, 0.3916, 0.2349], ["Dy", 0.476, 0.6628, 0.2841], ["O", 0.3524, 0.0808, 0.9544], ["O", 0.8722, 0.6648, 0.6264], ["Dy", 0.2771, 0.8815, 0.328], ["O", 0.7476, 0.794, 0.9098], ["O", 0.3331, 0.9957, 0.4856], ["O", 0.2723, 0.8077, 0.637], ["O", 0.5383, 0.054, 0.5239], ["Ge", 0.9394, 0.231, 0.4608], ["Dy", 0.0269, 0.6279, 0.243], ["O", 0.9462, 0.6169, 0.9526], ["O", 0.5182, 0.5923, 0.9268], ["O", 0.0654, 0.7687, 0.7706], ["O", 0.8244, 0.8789, 0.4692], ["O", 0.3875, 0.7467, 0.434], ["O", 0.3719, 0.2259, 0.7128], ["Dy", 0.7302, 0.717, 0.495], ["O", 0.2211, 0.3345, 0.2274], ["Dy", 0.6052, 0.7412, 0.0079], ["Dy", 0.5548, 0.1501, 0.6977], ["O", 0.277, 0.6229, 0.8906], ["O", 0.4057, 0.4355, 0.7918], ["O", 0.8781, 0.8815, 0.7352], ["O", 0.0611, 0.2388, 0.3661], ["O", 0.6586, 0.7632, 0.3214], ["Dy", 0.7323, 0.0363, 0.4859], ["O", 0.1497, 0.2826, 0.6027], ["Dy", 0.5198, 0.3939, 0.4089], ["Dy", 0.9358, 0.1976, 0.9857], ["O", 0.1043, 0.8116, 0.0257], ["Dy", 0.6895, 0.8998, 0.7671], ["O", 0.405, 0.8134, 0.1978], ["Dy", 0.5671, 0.4498, 0.0543], ["O", 0.8758, 0.6271, 0.3841], ["O", 0.5484, 0.2505, 0.8818], ["O", 0.0414, 0.4749, 0.7301], ["Dy", 0.9388, 0.8134, 0.9323], ["O", 0.9898, 0.2318, 0.7914], ["O", 0.8714, 0.84, 0.2133], ["Ge", 0.41, 0.5871, 0.8252], ["O", 0.2532, 0.9707, 0.1462], ["O", 0.368, 0.4769, 0.3149], ["O", 0.9185, 0.3548, 0.5378], ["O", 0.575, 0.016, 0.8881], ["Ge", 0.8723, 0.4963, 0.0087], ["O", 0.9778, 0.0082, 0.9193], ["O", 0.1248, 0.7706, 0.3046], ["Dy", 0.1738, 0.0994, 0.5348], ["O", 0.3666, 0.4427, 0.5443], ["O", 0.4368, 0.6555, 0.6972], ["Dy", 0.1123, 0.5197, 0.9062], ["O", 0.1219, 0.0054, 0.6982], ["O", 0.6139, 0.6123, 0.144], ["O", 0.9652, 0.1028, 0.5424], ["Ge", 0.1781, 0.8696, 0.731], ["O", 0.5433, 0.2132, 0.3666], ["O", 0.4424, 0.8499, 0.9673], ["Ge", 0.9587, 0.7834, 0.6516], ["O", 0.0523, 0.472, 0.3376]]}, "structure_after_r2scan": {"lattice_angstrom": [[11.4, -0.117, 0.163], [-0.117, 11.497, 0.205], [0.163, 0.205, 11.811]], "sites_fractional": [["Ge", 0.0941, 0.3347, 0.729], ["Dy", 0.3582, 0.2712, 0.9037], ["Dy", 0.1523, 0.9902, 0.0081], ["Ge", 0.3063, 0.4563, 0.1647], ["O", 0.1773, 0.5405, 0.1115], ["Ge", 0.4219, 0.3695, 0.6588], ["Ge", 0.6338, 0.1307, 0.9507], ["Dy", 0.203, 0.3875, 0.4204], ["O", 0.3028, 0.2112, 0.4246], ["O", 0.7801, 0.1244, 0.911], ["O", 0.8899, 0.5086, 0.1595], ["Ge", 0.4281, 0.1141, 0.4185], ["O", 0.3863, 0.3732, 0.0583], ["Ge", 0.7235, 0.8833, 0.2444], ["O", 0.9924, 0.3885, 0.9959], ["O", 0.047, 0.7836, 0.5376], ["O", 0.3976, 0.0496, 0.2869], ["O", 0.6141, 0.5629, 0.4185], ["O", 0.0981, 0.1565, 0.0924], ["Dy", 0.6968, 0.2099, 0.2407], ["O", 0.7358, 0.4367, 0.9821], ["Dy", 0.979, 0.5491, 0.5136], ["O", 0.7248, 0.067, 0.6843], ["O", 0.7929, 0.2087, 0.4056], ["O", 0.628, 0.8971, 0.1317], ["Ge", 0.405, 0.9607, 0.8756], ["Dy", 0.7434, 0.5641, 0.275], ["Dy", 0.918, 0.0735, 0.7413], ["O", 0.4657, 0.9724, 0.738], ["Dy", 0.0189, 0.3481, 0.1962], ["Dy", 0.984, 0.8584, 0.3689], ["O", 0.121, 0.0029, 0.3675], ["O", 0.4027, 0.5845, 0.1297], ["O", 0.6295, 0.8377, 0.6037], ["O", 0.1936, 0.3478, 0.8458], ["O", 0.5893, 0.1507, 0.0915], ["Dy", 0.3003, 0.6371, 0.5678], ["O", 0.8646, 0.2419, 0.1513], ["O", 0.7068, 0.018, 0.3072], ["Dy", 0.445, 0.8772, 0.5782], ["Dy", 0.4557, 0.9874, 0.1236], ["O", 0.2475, 0.9174, 0.8517], ["O", 0.1615, 0.5461, 0.5048], ["O", 0.5563, 0.3299, 0.5941], ["Dy", 0.2811, 0.7231, 0.0618], ["Dy", 0.2048, 0.136, 0.2465], ["O", 0.6357, 0.4023, 0.2397], ["Dy", 0.4807, 0.665, 0.2896], ["O", 0.3518, 0.0775, 0.9584], ["O", 0.8576, 0.6592, 0.6293], ["Dy", 0.2777, 0.8794, 0.3336], ["O", 0.7467, 0.7983, 0.9125], ["O", 0.3243, 0.9969, 0.4904], ["O", 0.2705, 0.8082, 0.6455], ["O", 0.5356, 0.0574, 0.5216], ["Ge", 0.9269, 0.2441, 0.4652], ["Dy", 0.0352, 0.6314, 0.2193], ["O", 0.9442, 0.6105, 0.949], ["O", 0.5353, 0.6034, 0.9208], ["O", 0.0583, 0.7653, 0.7721], ["O", 0.8297, 0.876, 0.4754], ["O", 0.3899, 0.7484, 0.4393], ["O", 0.3722, 0.2322, 0.7125], ["Dy", 0.7216, 0.7149, 0.5011], ["O", 0.2161, 0.334, 0.2212], ["Dy", 0.5984, 0.7583, 0.0145], ["Dy", 0.5557, 0.1583, 0.6844], ["O", 0.2878, 0.6205, 0.8906], ["O", 0.4245, 0.4397, 0.7913], ["O", 0.8722, 0.8801, 0.7304], ["O", 0.0545, 0.2393, 0.3713], ["O", 0.6561, 0.7677, 0.3285], ["Dy", 0.7396, 0.0339, 0.4919], ["O", 0.1452, 0.2836, 0.5989], ["Dy", 0.5188, 0.3951, 0.4088], ["Dy", 0.941, 0.1933, 0.9877], ["O", 0.1017, 0.7952, 0.0361], ["Dy", 0.6781, 0.8971, 0.7667], ["O", 0.3985, 0.8058, 0.1994], ["Dy", 0.5668, 0.466, 0.0663], ["O", 0.8865, 0.6507, 0.3743], ["O", 0.5519, 0.2241, 0.8637], ["O", 0.0566, 0.483, 0.7243], ["Dy", 0.9363, 0.8091, 0.9291], ["O", 0.9892, 0.2379, 0.7943], ["O", 0.8691, 0.8474, 0.2104], ["Ge", 0.4254, 0.5931, 0.8236], ["O", 0.2513, 0.9737, 0.1573], ["O", 0.3652, 0.4739, 0.3134], ["O", 0.9136, 0.3745, 0.5287], ["O", 0.572, 0.9894, 0.9193], ["Ge", 0.8723, 0.4861, 0.0117], ["O", 0.9847, 0.0023, 0.9184], ["O", 0.1345, 0.7606, 0.2977], ["Dy", 0.1556, 0.1011, 0.5255], ["O", 0.365, 0.4485, 0.5462], ["O", 0.4463, 0.6634, 0.6932], ["Dy", 0.1148, 0.5232, 0.895], ["O", 0.1026, 0.9974, 0.6815], ["O", 0.6318, 0.6282, 0.1451], ["O", 0.9441, 0.1154, 0.5519], ["Ge", 0.1715, 0.8732, 0.7319], ["O", 0.5362, 0.2172, 0.3618], ["O", 0.4194, 0.8395, 0.9722], ["Ge", 0.9501, 0.778, 0.6522], ["O", 0.0508, 0.4777, 0.3268]]}, "run_times": ["r²SCAN and HSE06 on the channel's crystal in our DFT code (8 atoms): 8 s on 16 vCPUs (Intel Xeon).", "melt, quench and vibrations of the glass with PET-MAD, 6 runs (106 atoms): 1,355 to 1,672 s each on 4 vCPUs (Intel Xeon).", "r²SCAN relaxation of the glass in our DFT code, 6 runs (106 atoms): 428 to 1,085 s each on 16 vCPUs (Intel Xeon).", "levels of the glass in our DFT code, once with HSE06 and twice with dielectric-dependent PBE0, 6 runs (106 atoms): 385 to 547 s each on 16 vCPUs (Intel Xeon).", "melt and quench of the insulator on the channel with PET-MAD, 10 runs (278 atoms): 793 to 1,710 s each on 16 vCPUs (AMD EPYC, Intel Xeon).", "r²SCAN relaxation of the stack in our DFT code, 10 runs (374 atoms): 296 to 803 s each on 16 vCPUs (Intel Xeon)."]}